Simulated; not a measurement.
{"formula": "AgNi2RuO6", "space_group": "R3", "property": "Mössbauer parameters", "of": {"nucleus": "99Ru"}, "method": {"name": "r²SCAN", "program": "dft", "known_error": "In our tests its isomer shifts missed 11 measured ones by 0.06 mm/s on average, of a range of 1.9."}, "notes": ["The parameters are for atoms at rest. Velocities are for the γ ray of 89.4 keV. They are calculated without the U, on the structure and in the magnetic order that r²SCAN+U gave. The coupling is eQVzz, for the excited level's tabulated quadrupole moment Q of +231 mb (Stone, IAEA, INDC(NDS)-0833, 2021).", "The hyperfine field rests on the calculated magnetic order, leaves out its orbital and dipolar parts, which can be as large, and isn't given as a value. In our tests on two oxides, with parallel spins, it was 0.9 and 2.9 times the measured one.", "The isomer shift is against Ru metal, from the density at the nucleus by a straight line that is fitted to the measured shifts of 11 sites. Four of those are complex ions, which we calculated in salts of our own choice. We haven't compared this nucleus's calculated couplings with measured ones.", "The gradients are those of the magnetic state, whose order, uneven filling of the orbitals or slight distortion can give a site a gradient or an asymmetry that the structure's symmetry forbids.", "The gradient at Ru depends on how its open d shell is filled, which spin–orbit coupling, left out here, can change. In our tests on four salts of Fe with nearly degenerate d orbitals, the splittings were mostly 1.6 to 3 times too large.", "The remaining notes are on the crystal's structure and ground state.", "r²SCAN+U can choose the wrong magnetic order, or give one to a crystal that really has none."], "caution": "The crystal's structure or ground state is in some doubt; see the notes after the results.", "structure": {"cell": {"a": 5.136, "c": 14.003}, "sites": [["Ag", "3a", 0, 0, 0], ["Ni", "3a", 0, 0, 0.2038], ["Ni", "3a", 0, 0, 0.7073], ["Ru", "3a", 0, 0, 0.5067], ["O", "9b", 0.0023, 0.3485, 0.7778], ["O", "9b", 0.0597, 0.6915, 0.2689]], "relaxed_in": "r²SCAN+U (U = 2.4 eV on Ni)", "starting_structure": "a calculated one from the Alexandria database"}, "values": {"sites": {"Ru": {"isomer_shift_mm_per_s": 0.08, "quadrupole_coupling_mm_per_s": 0.23, "Vzz_1e21_V_per_m2": 3.0, "asymmetry": 0, "Vzz_axis": "along c", "contact_hyperfine_field_T": null}}}, "ground_state": {"method": "r²SCAN+U", "program": "dft", "energy_above_hull_meV_per_atom": 54, "magnetic_order": "ferrimagnetic"}, "notes_on_the_results": {"notes": ["At Ru the calculation gives a contact hyperfine field of −36.1 T, counted as positive along the crystal's net spin moment.", "By Löwdin's projections, Ru's d orbitals hold 6.00 electrons, and dxy + dx²−y² − (dxz + dyz)/2 − dz² is +0.03, with z along the axis of Vzz. These counts move charge from anions to cations, so they compare only between sites with like neighbours, and to about 0.03 electron. A positive imbalance makes Vzz more positive, but uneven p orbitals, which aren't counted, often outweigh it.", "The remaining notes are on the crystal's structure and ground state.", "The electrons with a U may settle in several states, and this is the lowest that a search found in this cell.", "The crystal has moments on Ag and Ru, which have no U, and in our tests on such compounds the gap in r²SCAN+U was typically a third of HSE06's.", "The ground state leaves out spin–orbit coupling, which is strong on Ru, and can change or remove the moments, and with them the order and any gap."]}, "run_times": {"this_property": ["r²SCAN single point (10 atoms, 98 k-points, spin-polarised): 25 s on 4 vCPUs (AMD EPYC).", "r²SCAN single point, 2 runs (10 atoms, 432 k-points, spin-polarised): 26 to 30 s each on 16 vCPUs (AMD EPYC).", "r²SCAN single point with electric field gradients (10 atoms, 432 k-points, spin-polarised): 24 s on 16 vCPUs (AMD EPYC).", "Together these used 23 vCPU-minutes."]}}